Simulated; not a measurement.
{"formula": "HfZr2TiCu2", "space_group": "P4mm", "property": "electric field gradients and quadrupole couplings", "method": {"name": "r²SCAN", "program": "dft", "known_error": "In our tests on 74 crystals, 83 quadrupole couplings of various elements lay typically 10% from the measured ones, and within 25% four times in five, though small ones can be far off."}, "notes": ["The gradients are for atoms at rest. Vzz is the tensor's principal value of largest size. A coupling is the size of eQVzz/h, for the isotope's tabulated quadrupole moment Q (Stone, IAEA, INDC(NDS)-0833, 2021). A site's number counts its element's sites in the structure's order.", "Spin–orbit coupling is left out, which can move the gradients at and beside Hf. In our tests it moved some heavy elements' by next to nothing, and Bi's in Bi₂Se₃ by over half."], "values": {"sites": {"Hf": {"Vzz_1e21_V_per_m2": 1.81, "asymmetry": 0.0, "isotope": "177Hf", "quadrupole_coupling_size_MHz": 147, "highest_NQR_line_MHz": 31.5}, "Zr1": {"Vzz_1e21_V_per_m2": -3.97, "asymmetry": 0.0, "isotope": "91Zr", "quadrupole_coupling_size_MHz": 16.9, "highest_NQR_line_MHz": 5.07}, "Zr2": {"Vzz_1e21_V_per_m2": -4.0, "asymmetry": 0.0, "isotope": "91Zr", "quadrupole_coupling_size_MHz": 17.0, "highest_NQR_line_MHz": 5.11}, "Ti": {"Vzz_1e21_V_per_m2": 1.26, "asymmetry": 0.0, "isotope": "49Ti", "quadrupole_coupling_size_MHz": 7.54, "highest_NQR_line_MHz": 1.62}, "Cu1": {"Vzz_1e21_V_per_m2": -4.33, "asymmetry": 0.0, "Vzz_axis": "along c", "isotope": "63Cu", "quadrupole_coupling_size_MHz": 23.0, "highest_NQR_line_MHz": 11.5}, "Cu2": {"Vzz_1e21_V_per_m2": -3.11, "asymmetry": 0.0, "Vzz_axis": "along c", "isotope": "63Cu", "quadrupole_coupling_size_MHz": 16.5, "highest_NQR_line_MHz": 8.27}}}, "structure": {"cell": {"a": 3.134, "c": 11.024}, "sites": [["Hf", "1a", 0, 0, 0], ["Zr", "1a", 0, 0, 0.3203], ["Zr", "1b", 0.5, 0.5, 0.5231], ["Ti", "1b", 0.5, 0.5, 0.8257], ["Cu", "1a", 0, 0, 0.6952], ["Cu", "1b", 0.5, 0.5, 0.154]], "relaxed_in": "r²SCAN", "starting_structure": "a calculated one, made by putting other elements into a structure from the Materials Project or the Crystallography Open Database and relaxing it with the learned potential PET-OMat"}, "ground_state": {"method": "r²SCAN", "program": "dft", "energy_above_hull_meV_per_atom": 13, "magnetic_order": "none"}, "notes_on_the_results": {"notes": ["By Löwdin's projections, Cu1's d orbitals hold 9.66 electrons, and dxy + dx²−y² − (dxz + dyz)/2 − dz² is −0.01, with z along the axis of Vzz; Cu2's d orbitals hold 9.66 electrons, and dxy + dx²−y² − (dxz + dyz)/2 − dz² is −0.01, with z along the axis of Vzz. These counts move charge from anions to cations, so they compare only between sites with like neighbours, and to about 0.03 electron. A positive imbalance makes Vzz more positive, but uneven p orbitals, which aren't counted, often outweigh it.", "At Hf, Zr1, Zr2 and Ti, a coarser mesh of k-points may change the gradient by up to a quarter, or by 0.04 × 10²¹ V/m² where it is small."]}, "run_times": {"this_property": ["r²SCAN single point with electric field gradients (6 atoms, 3,610 k-points): 31 s on 16 vCPUs (AMD EPYC).", "r²SCAN single point with electric field gradients (6 atoms, 1,568 k-points): 67 s on 4 vCPUs (AMD EPYC).", "r²SCAN single point (6 atoms, 768 k-points): 32 s on 4 vCPUs (AMD EPYC).", "Together these used 15 vCPU-minutes."]}}